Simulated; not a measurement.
{"formula": "Ta4AlB10", "space_group": "P6/mmm", "property": "relaxed structure and formation energy", "method": {"name": "r²SCAN", "program": "dft", "known_error": "On alloys and other crystals with few anions or none in our tests, it missed measured formation enthalpies by 0.05 eV per atom and volumes by 1.5% on average. Its competing phases and elements may have used one too. Put on one zero, their energies agreed within 0.13 meV per atom in nine of ten, but about one magnetic run in fifty ended in another state."}, "notes": ["A learned potential took the relaxation's first steps, and DFT finished it. No distortion of lower symmetry was looked for, except any that an order of spins or orbitals brings, so the crystal may be unstable against one.", "The values with spin–orbit coupling rest on a further run, with no atom moved. All the others leave it out.", "The hull is built from a list of measured and predicted phases of these elements, in the same method. Most of those were relaxed by a learned potential and then loosely by DFT, which in a few left the potential's cell as it was.", "In our tests the cohesive energies of 22 transition metals missed by 0.4 eV per atom on average, and a compound carries its elements' errors in proportion.", "The states at the Fermi level are averaged over about 0.1 eV.", "A label such as Ta1 counts that element's sites, in the structure's order.", "The formation energy is relative to bcc Ta, fcc Al and α-rhombohedral B.", "Our list of phases has no other structure of this formula, so none was compared."], "values": {"formation_energy_eV_per_atom": -0.554, "energy_above_hull_meV_per_atom": 93, "cohesive_energy_eV_per_atom": 7.04, "band_gap_eV": 0.0, "states_at_fermi_level_per_eV_per_atom": 0.22, "unenhanced_sommerfeld_coefficient_mJ_per_K2_per_mol_of_atoms": 0.53, "density_g_per_cm3": 10.53, "volume_Å3_per_atom": 9.03, "magnetic_order": "none", "formation_energy_with_spin_orbit_eV_per_atom": -0.549, "band_gap_with_spin_orbit_eV": 0.0, "states_at_fermi_level_with_spin_orbit_per_eV_per_atom": 0.24, "dimensions_of_bonding": 3, "is_polar": false, "nearest_neighbours_Å": {"B–B": 1.76, "Al–B": 2.39, "Ta–B": 2.4}, "neighbours": {"Ta1": "12 B (6 at 2.40 and 6 at 2.52 Å) and 7 Ta (6 at 3.05 and 1 at 3.31 Å)", "Ta2": "12 B (6 at 2.42 and 6 at 2.44 Å) and 8 Ta (6 at 3.05, 1 at 3.30 and 1 at 3.31 Å)", "Al": "12 B at 2.39 Å", "B1": "3 B at 1.76 Å and 6 Ta at 2.42 Å", "B2": "3 B at 1.76 Å, 3 Al at 2.39 Å and 3 Ta at 2.52 Å", "B3": "3 B at 1.76 Å and 6 Ta (3 at 2.40 and 3 at 2.44 Å)"}, "shortest_distances_of_other_pairs_Å": {"Al–Al": 3.05, "Ta–Al": 3.43}, "lowest_mixture_of_other_formulas": [{"formula": "Ta5B12", "space_group": "R-3m", "share_of_atoms": 0.907, "formation_energy_eV_per_atom": -0.711, "structure_is_from": "our own calculations"}, {"formula": "Al", "share_of_atoms": 0.054}, {"formula": "Al23B50", "space_group": "P-1", "share_of_atoms": 0.039, "formation_energy_eV_per_atom": -0.065, "structure_is_from": "the Materials Project"}], "energy_above_that_mixture_meV_per_atom": 93}, "structure": {"cell": {"a": 3.053, "c": 16.772}, "sites": [["Ta", "2e", 0, 0, 0.2043], ["Ta", "2e", 0, 0, 0.4015], ["Al", "1a", 0, 0, 0], ["B", "2d", "1/3", "2/3", 0.5], ["B", "4h", "1/3", "2/3", 0.0966], ["B", "4h", "1/3", "2/3", 0.3013]], "relaxed_in": "r²SCAN", "before_relaxation": {"source": "a calculated one, made by putting other elements into a structure from the Materials Project or the Crystallography Open Database and relaxing it with the learned potential PET-OMat", "space_group": "P6/mmm", "cell": {"a": 3.072, "c": 16.713}, "sites": [["Ta", "2e", 0, 0, 0.2015], ["Ta", "2e", 0, 0, 0.3995], ["Al", "1a", 0, 0, 0], ["B", "2d", "1/3", "2/3", 0.5], ["B", "4h", "1/3", "2/3", 0.0964], ["B", "4h", "1/3", "2/3", 0.2997]]}}, "notes_on_the_results": {"notes": ["No moments survive from a start with parallel spins."]}, "run_times": {"relaxation_and_ground_state": ["The learned potential PET-MAD, first guess at the structure, which DFT may not use (15 atoms): 8 s on 4 vCPUs (AMD EPYC).", "r²SCAN single point, 4 runs (15 atoms): from 7 s (432 k-points, light settings) to 13 s (432 k-points, spin-polarised, light settings) on 4 vCPUs (AMD EPYC), summing to 43 s.", "r²SCAN relaxation, 2 runs (15 atoms): 13 s (768 k-points, 5 steps) and 14 s (432 k-points, 10 steps) on 16 vCPUs (AMD EPYC).", "r²SCAN single point with band energies (15 atoms, 507 k-points, bands at 153 k-points): 11 s on 16 vCPUs (AMD EPYC).", "r²SCAN single point with density of states (15 atoms, 200 k-points, 1,600-point k-mesh for the density of states): 9 s on 16 vCPUs (AMD EPYC).", "r²SCAN+SOC single point with density of states (15 atoms, 200 k-points, 1,600-point k-mesh for the density of states): 16 s on 16 vCPUs (AMD EPYC).", "Together these used 20 vCPU-minutes."]}}